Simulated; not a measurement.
{"series": "dissociative adsorption, as the face changes (reaction: SiH₂Cl₂(g) → SiHCl₂* + H*; crystal: Si; cover of the other sites: H)", "what_changes": "the face", "about": "These values are gathered from the members' own records, and the series may have further members that aren't given here. A pair of members is compared in the methods that have both. The methods disagree on it if two put it in opposite orders, each by more than any stated margin, and it's otherwise too close to tell if one is within that margin. Signs are counted likewise. A percentage is null where the mean size is within the margin. Agreement between methods doesn't show that they're right.", "quantities": [{"quantity": "the barrier from the lowest earlier minimum on the surface to the saddle, in eV", "methods_and_checks": [{"for": ["(001)-2×1 with rebonded SB steps, at two neighbouring rebonded atoms at a step's foot (bare Si and bare Si)", "(001)-2×1 with unrebonded SB steps, at two neighbouring atoms of a step's edge (bare Si and bare Si)", "(111), at two neighbouring top atoms (bare Si and bare Si)"], "about": "Plane-wave PAW DFT on slabs in the DFT code, with no zero-point terms. A learned potential proposed the structures, r²SCAN+rVV10 converged them, and any other method is a single point on those. This sort of step missed our check against measurements. Against 3 measured activation energies of hydrides' and HCl's sticking on Si(001) and Ge(001), with zero-point terms added and the lowest of our mechanisms for each, r²SCAN+rVV10 was off by 0.33 eV on average (98% of their mean size), and too low in each. On the same structures the error was 0.26 eV (77%) in HSE06-D3(BJ), 0.21 eV (62%) in rev-vdW-DF2, 0.19 eV (57%) in RPBE. An apparent activation energy of sticking is only a rough measure of the saddle's energy from the gas. RPBE has no dispersion term, so can put a state that dispersion binds, as it does a large adsorbed molecule, far too high. The methods' agreement is therefore also counted without it."}, {"for": ["(001)-2×1, at the two atoms of one dimer (bare Si and bare Si)", "(110), at two bonded surface atoms (bare Si and bare Si)"], "about": "Plane-wave PAW DFT on slabs in the DFT code, with no zero-point terms. A learned potential proposed the structures, r²SCAN+rVV10 converged them, and any other method is a single point on those. This sort of step missed our check against measurements. Against 3 measured activation energies of hydrides' and HCl's sticking on Si(001) and Ge(001), with zero-point terms added and the lowest of our mechanisms for each, r²SCAN+rVV10 was off by 0.33 eV on average (98% of their mean size), and too low in each. On the same structures the error was 0.26 eV (77%) in HSE06-D3(BJ), 0.21 eV (62%) in rev-vdW-DF2, 0.19 eV (57%) in RPBE. An apparent activation energy of sticking is only a rough measure of the saddle's energy from the gas. RPBE has no dispersion term, so can put a state that dispersion binds, as it does a large adsorbed molecule, far too high. The methods' agreement is therefore also counted without it. A value “on a cluster” is a hybrid's on the slab, corrected to the named method on a cluster that is cut from it, and so isn't independent of that hybrid's."}], "members": [{"member": "(001)-2×1 with rebonded SB steps, at two neighbouring rebonded atoms at a step's foot (bare Si and bare Si)", "note": "Its own record lists a doubt.", "r²SCAN+rVV10": 0.05, "HSE06-D3(BJ)": 0.02, "rev-vdW-DF2": -0.08, "RPBE": 0.0}, {"member": "(001)-2×1 with unrebonded SB steps, at two neighbouring atoms of a step's edge (bare Si and bare Si)", "note": "Its own record lists a doubt.", "r²SCAN+rVV10": 0.31, "HSE06-D3(BJ)": 0.3, "rev-vdW-DF2": 0.09, "RPBE": 0.34}, {"member": "(001)-2×1, at the two atoms of one dimer (bare Si and bare Si)", "r²SCAN+rVV10": 0.11, "CCSD(T) on a cluster": 0.2, "HSE06-D3(BJ)": 0.09, "rev-vdW-DF2": 0.17, "RPBE": 0.22, "ωB97M-V on a cluster": 0.17}, {"member": "(110), at two bonded surface atoms (bare Si and bare Si)", "r²SCAN+rVV10": 0.27, "CCSD(T) on a cluster": 0.42, "HSE06-D3(BJ)": 0.31, "rev-vdW-DF2": 0.35, "RPBE": 0.36, "ωB97M-V on a cluster": 0.4}, {"member": "(111), at two neighbouring top atoms (bare Si and bare Si)", "r²SCAN+rVV10": 0.13, "HSE06-D3(BJ)": 0.13, "rev-vdW-DF2": -0.04, "RPBE": 0.12}], "agreement": {"margin": 0.03, "all methods but RPBE and CCSD(T) on a cluster and ωB97M-V on a cluster": {"on_each_member's_sign": {"agree": 3, "disagree": 2}, "on_each_pair's_order": {"agree": 7, "disagree": 3}}, "all methods": {"on_each_member's_sign": {"agree": 3, "disagree": 2}, "on_each_pair's_order": {"agree": 7, "disagree": 3}}, "HSE06-D3(BJ) against r²SCAN+rVV10": {"on_each_member's_sign": {"agree": 4, "disagree": 0, "too_close_to_tell": 1}, "on_each_pair's_order": {"agree": 8, "disagree": 0, "too_close_to_tell": 2}, "mean_difference": -0.004, "mean_absolute_difference_as_percent_of_the_mean_size": 11.5, "mean_absolute_difference_in_changes_between_members_as_percent_of_their_mean_size": 23.5}, "rev-vdW-DF2 against r²SCAN+rVV10": {"on_each_member's_sign": {"agree": 3, "disagree": 2}, "on_each_pair's_order": {"agree": 7, "disagree": 2, "too_close_to_tell": 1}, "mean_difference": -0.076, "mean_absolute_difference_as_percent_of_the_mean_size": 75.9, "mean_absolute_difference_in_changes_between_members_as_percent_of_their_mean_size": 122.1}, "RPBE against r²SCAN+rVV10": {"on_each_member's_sign": {"agree": 4, "disagree": 0, "too_close_to_tell": 1}, "on_each_pair's_order": {"agree": 8, "disagree": 0, "too_close_to_tell": 2}, "mean_difference": 0.034, "mean_absolute_difference_as_percent_of_the_mean_size": 33.3, "mean_absolute_difference_in_changes_between_members_as_percent_of_their_mean_size": 61.8}, "CCSD(T) on a cluster against r²SCAN+rVV10": {"on_each_member's_sign": {"agree": 2, "disagree": 0}, "on_each_pair's_order": {"agree": 1, "disagree": 0}, "mean_difference": 0.12, "mean_absolute_difference_as_percent_of_the_mean_size": 63.2, "mean_absolute_difference_in_changes_between_members_as_percent_of_their_mean_size": 37.5}, "ωB97M-V on a cluster against r²SCAN+rVV10": {"on_each_member's_sign": {"agree": 2, "disagree": 0}, "on_each_pair's_order": {"agree": 1, "disagree": 0}, "mean_difference": 0.095, "mean_absolute_difference_as_percent_of_the_mean_size": 50.0, "mean_absolute_difference_in_changes_between_members_as_percent_of_their_mean_size": 43.7}}}, {"quantity": "the largest rise on the whole way from the reactants to the products, any desorption included, in eV", "methods_and_checks": [{"for": ["(001)-2×1 with rebonded SB steps, at two neighbouring rebonded atoms at a step's foot (bare Si and bare Si)", "(001)-2×1 with unrebonded SB steps, at two neighbouring atoms of a step's edge (bare Si and bare Si)", "(111), at two neighbouring top atoms (bare Si and bare Si)"], "about": "Plane-wave PAW DFT on slabs in the DFT code, with no zero-point terms. A learned potential proposed the structures, r²SCAN+rVV10 converged them, and any other method is a single point on those. This sort of step missed our check against measurements. Against 3 measured activation energies of hydrides' and HCl's sticking on Si(001) and Ge(001), with zero-point terms added and the lowest of our mechanisms for each, r²SCAN+rVV10 was off by 0.33 eV on average (98% of their mean size), and too low in each. On the same structures the error was 0.26 eV (77%) in HSE06-D3(BJ), 0.21 eV (62%) in rev-vdW-DF2, 0.19 eV (57%) in RPBE. An apparent activation energy of sticking is only a rough measure of the saddle's energy from the gas. RPBE has no dispersion term, so can put a state that dispersion binds, as it does a large adsorbed molecule, far too high. The methods' agreement is therefore also counted without it."}, {"for": ["(001)-2×1, at the two atoms of one dimer (bare Si and bare Si)", "(110), at two bonded surface atoms (bare Si and bare Si)"], "about": "Plane-wave PAW DFT on slabs in the DFT code, with no zero-point terms. A learned potential proposed the structures, r²SCAN+rVV10 converged them, and any other method is a single point on those. This sort of step missed our check against measurements. Against 3 measured activation energies of hydrides' and HCl's sticking on Si(001) and Ge(001), with zero-point terms added and the lowest of our mechanisms for each, r²SCAN+rVV10 was off by 0.33 eV on average (98% of their mean size), and too low in each. On the same structures the error was 0.26 eV (77%) in HSE06-D3(BJ), 0.21 eV (62%) in rev-vdW-DF2, 0.19 eV (57%) in RPBE. An apparent activation energy of sticking is only a rough measure of the saddle's energy from the gas. RPBE has no dispersion term, so can put a state that dispersion binds, as it does a large adsorbed molecule, far too high. The methods' agreement is therefore also counted without it. A value “on a cluster” is a hybrid's on the slab, corrected to the named method on a cluster that is cut from it, and so isn't independent of that hybrid's."}], "members": [{"member": "(001)-2×1 with rebonded SB steps, at two neighbouring rebonded atoms at a step's foot (bare Si and bare Si)", "note": "Its own record lists a doubt.", "r²SCAN+rVV10": 0.05, "HSE06-D3(BJ)": 0.02, "rev-vdW-DF2": 0.0, "RPBE": 0.17}, {"member": "(001)-2×1 with unrebonded SB steps, at two neighbouring atoms of a step's edge (bare Si and bare Si)", "note": "Its own record lists a doubt.", "r²SCAN+rVV10": 0.31, "HSE06-D3(BJ)": 0.3, "rev-vdW-DF2": 0.09, "RPBE": 0.59}, {"member": "(001)-2×1, at the two atoms of one dimer (bare Si and bare Si)", "r²SCAN+rVV10": 0.11, "CCSD(T) on a cluster": 0.2, "HSE06-D3(BJ)": 0.09, "rev-vdW-DF2": 0.17, "RPBE": 0.37, "ωB97M-V on a cluster": 0.17}, {"member": "(110), at two bonded surface atoms (bare Si and bare Si)", "r²SCAN+rVV10": 0.27, "CCSD(T) on a cluster": 0.42, "HSE06-D3(BJ)": 0.31, "rev-vdW-DF2": 0.35, "RPBE": 0.6, "ωB97M-V on a cluster": 0.4}, {"member": "(111), at two neighbouring top atoms (bare Si and bare Si)", "r²SCAN+rVV10": 0.13, "HSE06-D3(BJ)": 0.13, "rev-vdW-DF2": 0.0, "RPBE": 0.29}], "agreement": {"margin": 0.03, "all methods but RPBE and CCSD(T) on a cluster and ωB97M-V on a cluster": {"on_each_member's_sign": {"agree": 3, "disagree": 0, "too_close_to_tell": 2}, "on_each_pair's_order": {"agree": 6, "disagree": 3, "too_close_to_tell": 1}}, "all methods": {"on_each_member's_sign": {"agree": 3, "disagree": 0, "too_close_to_tell": 2}, "on_each_pair's_order": {"agree": 6, "disagree": 3, "too_close_to_tell": 1}}, "HSE06-D3(BJ) against r²SCAN+rVV10": {"on_each_member's_sign": {"agree": 4, "disagree": 0, "too_close_to_tell": 1}, "on_each_pair's_order": {"agree": 8, "disagree": 0, "too_close_to_tell": 2}, "mean_difference": -0.004, "mean_absolute_difference_as_percent_of_the_mean_size": 11.5, "mean_absolute_difference_in_changes_between_members_as_percent_of_their_mean_size": 23.5}, "rev-vdW-DF2 against r²SCAN+rVV10": {"on_each_member's_sign": {"agree": 3, "disagree": 0, "too_close_to_tell": 2}, "on_each_pair's_order": {"agree": 6, "disagree": 2, "too_close_to_tell": 2}, "mean_difference": -0.052, "mean_absolute_difference_as_percent_of_the_mean_size": 62.1, "mean_absolute_difference_in_changes_between_members_as_percent_of_their_mean_size": 116.2}, "RPBE against r²SCAN+rVV10": {"on_each_member's_sign": {"agree": 5, "disagree": 0}, "on_each_pair's_order": {"agree": 8, "disagree": 0, "too_close_to_tell": 2}, "mean_difference": 0.23, "mean_absolute_difference_as_percent_of_the_mean_size": 132.2, "mean_absolute_difference_in_changes_between_members_as_percent_of_their_mean_size": 79.4}, "CCSD(T) on a cluster against r²SCAN+rVV10": {"on_each_member's_sign": {"agree": 2, "disagree": 0}, "on_each_pair's_order": {"agree": 1, "disagree": 0}, "mean_difference": 0.12, "mean_absolute_difference_as_percent_of_the_mean_size": 63.2, "mean_absolute_difference_in_changes_between_members_as_percent_of_their_mean_size": 37.5}, "ωB97M-V on a cluster against r²SCAN+rVV10": {"on_each_member's_sign": {"agree": 2, "disagree": 0}, "on_each_pair's_order": {"agree": 1, "disagree": 0}, "mean_difference": 0.095, "mean_absolute_difference_as_percent_of_the_mean_size": 50.0, "mean_absolute_difference_in_changes_between_members_as_percent_of_their_mean_size": 43.7}}}, {"quantity": "the saddle's energy from the gas, in eV", "methods_and_checks": [{"for": ["(001)-2×1 with rebonded SB steps, at two neighbouring rebonded atoms at a step's foot (bare Si and bare Si)", "(001)-2×1 with unrebonded SB steps, at two neighbouring atoms of a step's edge (bare Si and bare Si)", "(111), at two neighbouring top atoms (bare Si and bare Si)"], "about": "Plane-wave PAW DFT on slabs in the DFT code, with no zero-point terms. A learned potential proposed the structures, r²SCAN+rVV10 converged them, and any other method is a single point on those. This sort of step missed our check against measurements. Against 3 measured activation energies of hydrides' and HCl's sticking on Si(001) and Ge(001), with zero-point terms added and the lowest of our mechanisms for each, r²SCAN+rVV10 was off by 0.33 eV on average (98% of their mean size), and too low in each. On the same structures the error was 0.26 eV (77%) in HSE06-D3(BJ), 0.21 eV (62%) in rev-vdW-DF2, 0.19 eV (57%) in RPBE. An apparent activation energy of sticking is only a rough measure of the saddle's energy from the gas. RPBE has no dispersion term, so can put a state that dispersion binds, as it does a large adsorbed molecule, far too high. The methods' agreement is therefore also counted without it."}, {"for": ["(001)-2×1, at the two atoms of one dimer (bare Si and bare Si)", "(110), at two bonded surface atoms (bare Si and bare Si)"], "about": "Plane-wave PAW DFT on slabs in the DFT code, with no zero-point terms. A learned potential proposed the structures, r²SCAN+rVV10 converged them, and any other method is a single point on those. This sort of step missed our check against measurements. Against 3 measured activation energies of hydrides' and HCl's sticking on Si(001) and Ge(001), with zero-point terms added and the lowest of our mechanisms for each, r²SCAN+rVV10 was off by 0.33 eV on average (98% of their mean size), and too low in each. On the same structures the error was 0.26 eV (77%) in HSE06-D3(BJ), 0.21 eV (62%) in rev-vdW-DF2, 0.19 eV (57%) in RPBE. An apparent activation energy of sticking is only a rough measure of the saddle's energy from the gas. RPBE has no dispersion term, so can put a state that dispersion binds, as it does a large adsorbed molecule, far too high. The methods' agreement is therefore also counted without it. A value “on a cluster” is a hybrid's on the slab, corrected to the named method on a cluster that is cut from it, and so isn't independent of that hybrid's."}], "members": [{"member": "(001)-2×1 with rebonded SB steps, at two neighbouring rebonded atoms at a step's foot (bare Si and bare Si)", "note": "Its own record lists a doubt.", "r²SCAN+rVV10": -0.3, "HSE06-D3(BJ)": -0.5, "rev-vdW-DF2": -0.48, "RPBE": 0.17}, {"member": "(001)-2×1 with unrebonded SB steps, at two neighbouring atoms of a step's edge (bare Si and bare Si)", "note": "Its own record lists a doubt.", "r²SCAN+rVV10": -0.05, "HSE06-D3(BJ)": -0.22, "rev-vdW-DF2": -0.27, "RPBE": 0.59}, {"member": "(001)-2×1, at the two atoms of one dimer (bare Si and bare Si)", "r²SCAN+rVV10": -0.23, "CCSD(T) on a cluster": -0.1, "HSE06-D3(BJ)": -0.4, "rev-vdW-DF2": -0.16, "RPBE": 0.37, "ωB97M-V on a cluster": -0.23}, {"member": "(110), at two bonded surface atoms (bare Si and bare Si)", "r²SCAN+rVV10": -0.13, "CCSD(T) on a cluster": 0.02, "HSE06-D3(BJ)": -0.26, "rev-vdW-DF2": -0.04, "RPBE": 0.6, "ωB97M-V on a cluster": -0.07}, {"member": "(111), at two neighbouring top atoms (bare Si and bare Si)", "r²SCAN+rVV10": -0.18, "HSE06-D3(BJ)": -0.36, "rev-vdW-DF2": -0.39, "RPBE": 0.29}], "agreement": {"margin": 0.03, "all methods but RPBE and CCSD(T) on a cluster and ωB97M-V on a cluster": {"on_each_member's_sign": {"agree": 5, "disagree": 0}, "on_each_pair's_order": {"agree": 7, "disagree": 3}}, "all methods": {"on_each_member's_sign": {"agree": 0, "disagree": 5}, "on_each_pair's_order": {"agree": 7, "disagree": 3}}, "HSE06-D3(BJ) against r²SCAN+rVV10": {"on_each_member's_sign": {"agree": 5, "disagree": 0}, "on_each_pair's_order": {"agree": 10, "disagree": 0}, "mean_difference": -0.17, "mean_absolute_difference_as_percent_of_the_mean_size": 95.5, "mean_absolute_difference_in_changes_between_members_as_percent_of_their_mean_size": 25.0}, "rev-vdW-DF2 against r²SCAN+rVV10": {"on_each_member's_sign": {"agree": 5, "disagree": 0}, "on_each_pair's_order": {"agree": 7, "disagree": 3}, "mean_difference": -0.09, "mean_absolute_difference_as_percent_of_the_mean_size": 86.5, "mean_absolute_difference_in_changes_between_members_as_percent_of_their_mean_size": 150.0}, "RPBE against r²SCAN+rVV10": {"on_each_member's_sign": {"agree": 0, "disagree": 5}, "on_each_pair's_order": {"agree": 8, "disagree": 1, "too_close_to_tell": 1}, "mean_difference": 0.582, "mean_absolute_difference_as_percent_of_the_mean_size": 327.0, "mean_absolute_difference_in_changes_between_members_as_percent_of_their_mean_size": 115.0}, "CCSD(T) on a cluster against r²SCAN+rVV10": {"on_each_member's_sign": {"agree": 1, "disagree": 0, "too_close_to_tell": 1}, "on_each_pair's_order": {"agree": 1, "disagree": 0}, "mean_difference": 0.14, "mean_absolute_difference_as_percent_of_the_mean_size": 77.8, "mean_absolute_difference_in_changes_between_members_as_percent_of_their_mean_size": 20.0}, "ωB97M-V on a cluster against r²SCAN+rVV10": {"on_each_member's_sign": {"agree": 2, "disagree": 0}, "on_each_pair's_order": {"agree": 1, "disagree": 0}, "mean_difference": 0.03, "mean_absolute_difference_as_percent_of_the_mean_size": 16.7, "mean_absolute_difference_in_changes_between_members_as_percent_of_their_mean_size": 60.0}}}, {"quantity": "the adsorption energy, in eV", "methods_and_checks": [{"for": ["(001)-2×1 with rebonded SB steps, at two neighbouring rebonded atoms at a step's foot (bare Si and bare Si)", "(001)-2×1 with unrebonded SB steps, at two neighbouring atoms of a step's edge (bare Si and bare Si)", "(111), at two neighbouring top atoms (bare Si and bare Si)"], "about": "Plane-wave PAW DFT on slabs in the DFT code, with no zero-point terms. A learned potential proposed the structures, r²SCAN+rVV10 converged them, and any other method is a single point on those. This sort of step missed our check against measurements. Against 3 measured activation energies of hydrides' and HCl's sticking on Si(001) and Ge(001), with zero-point terms added and the lowest of our mechanisms for each, r²SCAN+rVV10 was off by 0.33 eV on average (98% of their mean size), and too low in each. On the same structures the error was 0.26 eV (77%) in HSE06-D3(BJ), 0.21 eV (62%) in rev-vdW-DF2, 0.19 eV (57%) in RPBE. An apparent activation energy of sticking is only a rough measure of the saddle's energy from the gas. RPBE has no dispersion term, so can put a state that dispersion binds, as it does a large adsorbed molecule, far too high. The methods' agreement is therefore also counted without it."}, {"for": ["(001)-2×1, at the two atoms of one dimer (bare Si and bare Si)", "(110), at two bonded surface atoms (bare Si and bare Si)"], "about": "Plane-wave PAW DFT on slabs in the DFT code, with no zero-point terms. A learned potential proposed the structures, r²SCAN+rVV10 converged them, and any other method is a single point on those. This sort of step missed our check against measurements. Against 3 measured activation energies of hydrides' and HCl's sticking on Si(001) and Ge(001), with zero-point terms added and the lowest of our mechanisms for each, r²SCAN+rVV10 was off by 0.33 eV on average (98% of their mean size), and too low in each. On the same structures the error was 0.26 eV (77%) in HSE06-D3(BJ), 0.21 eV (62%) in rev-vdW-DF2, 0.19 eV (57%) in RPBE. An apparent activation energy of sticking is only a rough measure of the saddle's energy from the gas. RPBE has no dispersion term, so can put a state that dispersion binds, as it does a large adsorbed molecule, far too high. The methods' agreement is therefore also counted without it. A value “on a cluster” is a hybrid's on the slab, corrected to the named method on a cluster that is cut from it, and so isn't independent of that hybrid's."}], "members": [{"member": "(001)-2×1 with rebonded SB steps, at two neighbouring rebonded atoms at a step's foot (bare Si and bare Si)", "note": "Its own record lists a doubt.", "r²SCAN+rVV10": -0.35, "HSE06-D3(BJ)": -0.51, "rev-vdW-DF2": -0.4, "RPBE": 0.16}, {"member": "(001)-2×1 with unrebonded SB steps, at two neighbouring atoms of a step's edge (bare Si and bare Si)", "note": "Its own record lists a doubt.", "r²SCAN+rVV10": -0.35, "HSE06-D3(BJ)": -0.52, "rev-vdW-DF2": -0.36, "RPBE": 0.25}, {"member": "(001)-2×1, at the two atoms of one dimer (bare Si and bare Si)", "r²SCAN+rVV10": -0.35, "CCSD(T) on a cluster": -0.3, "HSE06-D3(BJ)": -0.49, "rev-vdW-DF2": -0.33, "RPBE": 0.15, "ωB97M-V on a cluster": -0.4}, {"member": "(110), at two bonded surface atoms (bare Si and bare Si)", "r²SCAN+rVV10": -0.4, "CCSD(T) on a cluster": -0.4, "HSE06-D3(BJ)": -0.57, "rev-vdW-DF2": -0.39, "RPBE": 0.24, "ωB97M-V on a cluster": -0.47}, {"member": "(111), at two neighbouring top atoms (bare Si and bare Si)", "r²SCAN+rVV10": -0.31, "HSE06-D3(BJ)": -0.49, "rev-vdW-DF2": -0.35, "RPBE": 0.16}], "agreement": {"margin": 0.03, "all methods but RPBE and CCSD(T) on a cluster and ωB97M-V on a cluster": {"on_each_member's_sign": {"agree": 5, "disagree": 0}, "on_each_pair's_order": {"agree": 2, "disagree": 0, "too_close_to_tell": 8}}, "all methods": {"on_each_member's_sign": {"agree": 0, "disagree": 5}, "on_each_pair's_order": {"agree": 0, "disagree": 4, "too_close_to_tell": 6}}, "HSE06-D3(BJ) against r²SCAN+rVV10": {"on_each_member's_sign": {"agree": 5, "disagree": 0}, "on_each_pair's_order": {"agree": 4, "disagree": 0, "too_close_to_tell": 6}, "mean_difference": -0.164, "mean_absolute_difference_as_percent_of_the_mean_size": 46.6, "mean_absolute_difference_in_changes_between_members_as_percent_of_their_mean_size": 50.0}, "rev-vdW-DF2 against r²SCAN+rVV10": {"on_each_member's_sign": {"agree": 5, "disagree": 0}, "on_each_pair's_order": {"agree": 3, "disagree": 0, "too_close_to_tell": 7}, "mean_difference": -0.014, "mean_absolute_difference_as_percent_of_the_mean_size": 7.4, "mean_absolute_difference_in_changes_between_members_as_percent_of_their_mean_size": 105.6}, "RPBE against r²SCAN+rVV10": {"on_each_member's_sign": {"agree": 0, "disagree": 5}, "on_each_pair's_order": {"agree": 0, "disagree": 4, "too_close_to_tell": 6}, "mean_difference": 0.544, "mean_absolute_difference_as_percent_of_the_mean_size": 154.5, "mean_absolute_difference_in_changes_between_members_as_percent_of_their_mean_size": 244.4}, "CCSD(T) on a cluster against r²SCAN+rVV10": {"on_each_member's_sign": {"agree": 2, "disagree": 0}, "on_each_pair's_order": {"agree": 1, "disagree": 0}, "mean_difference": 0.025, "mean_absolute_difference_as_percent_of_the_mean_size": 6.7, "mean_absolute_difference_in_changes_between_members_as_percent_of_their_mean_size": 100.0}, "ωB97M-V on a cluster against r²SCAN+rVV10": {"on_each_member's_sign": {"agree": 2, "disagree": 0}, "on_each_pair's_order": {"agree": 1, "disagree": 0}, "mean_difference": -0.06, "mean_absolute_difference_as_percent_of_the_mean_size": 16.0, "mean_absolute_difference_in_changes_between_members_as_percent_of_their_mean_size": 40.0}}}, {"quantity": "the reaction energy, in eV", "methods_and_checks": [{"for": ["(001)-2×1 with rebonded SB steps, at two neighbouring rebonded atoms at a step's foot (bare Si and bare Si)", "(001)-2×1 with unrebonded SB steps, at two neighbouring atoms of a step's edge (bare Si and bare Si)", "(111), at two neighbouring top atoms (bare Si and bare Si)"], "about": "Plane-wave PAW DFT on slabs in the DFT code, with no zero-point terms. A learned potential proposed the structures, r²SCAN+rVV10 converged them, and any other method is a single point on those. This sort of step missed our check against measurements. Against 3 measured activation energies of hydrides' and HCl's sticking on Si(001) and Ge(001), with zero-point terms added and the lowest of our mechanisms for each, r²SCAN+rVV10 was off by 0.33 eV on average (98% of their mean size), and too low in each. On the same structures the error was 0.26 eV (77%) in HSE06-D3(BJ), 0.21 eV (62%) in rev-vdW-DF2, 0.19 eV (57%) in RPBE. An apparent activation energy of sticking is only a rough measure of the saddle's energy from the gas. RPBE has no dispersion term, so can put a state that dispersion binds, as it does a large adsorbed molecule, far too high. The methods' agreement is therefore also counted without it."}, {"for": ["(001)-2×1, at the two atoms of one dimer (bare Si and bare Si)", "(110), at two bonded surface atoms (bare Si and bare Si)"], "about": "Plane-wave PAW DFT on slabs in the DFT code, with no zero-point terms. A learned potential proposed the structures, r²SCAN+rVV10 converged them, and any other method is a single point on those. This sort of step missed our check against measurements. Against 3 measured activation energies of hydrides' and HCl's sticking on Si(001) and Ge(001), with zero-point terms added and the lowest of our mechanisms for each, r²SCAN+rVV10 was off by 0.33 eV on average (98% of their mean size), and too low in each. On the same structures the error was 0.26 eV (77%) in HSE06-D3(BJ), 0.21 eV (62%) in rev-vdW-DF2, 0.19 eV (57%) in RPBE. An apparent activation energy of sticking is only a rough measure of the saddle's energy from the gas. RPBE has no dispersion term, so can put a state that dispersion binds, as it does a large adsorbed molecule, far too high. The methods' agreement is therefore also counted without it. A value “on a cluster” is a hybrid's on the slab, corrected to the named method on a cluster that is cut from it, and so isn't independent of that hybrid's."}], "members": [{"member": "(001)-2×1 with rebonded SB steps, at two neighbouring rebonded atoms at a step's foot (bare Si and bare Si)", "note": "Its own record lists a doubt.", "r²SCAN+rVV10": -2.66, "HSE06-D3(BJ)": -2.85, "rev-vdW-DF2": -2.66, "RPBE": -1.99}, {"member": "(001)-2×1 with unrebonded SB steps, at two neighbouring atoms of a step's edge (bare Si and bare Si)", "note": "Its own record lists a doubt.", "r²SCAN+rVV10": -2.39, "HSE06-D3(BJ)": -2.62, "rev-vdW-DF2": -2.4, "RPBE": -1.49}, {"member": "(001)-2×1, at the two atoms of one dimer (bare Si and bare Si)", "r²SCAN+rVV10": -2.48, "CCSD(T) on a cluster": -2.48, "HSE06-D3(BJ)": -2.62, "rev-vdW-DF2": -2.28, "RPBE": -1.7, "ωB97M-V on a cluster": -2.54}, {"member": "(110), at two bonded surface atoms (bare Si and bare Si)", "r²SCAN+rVV10": -2.45, "CCSD(T) on a cluster": -2.49, "HSE06-D3(BJ)": -2.58, "rev-vdW-DF2": -2.24, "RPBE": -1.54, "ωB97M-V on a cluster": -2.49}, {"member": "(111), at two neighbouring top atoms (bare Si and bare Si)", "r²SCAN+rVV10": -2.55, "HSE06-D3(BJ)": -2.76, "rev-vdW-DF2": -2.58, "RPBE": -1.86}], "agreement": {"margin": 0.03, "all methods but RPBE and CCSD(T) on a cluster and ωB97M-V on a cluster": {"on_each_member's_sign": {"agree": 5, "disagree": 0}, "on_each_pair's_order": {"agree": 7, "disagree": 2, "too_close_to_tell": 1}}, "all methods": {"on_each_member's_sign": {"agree": 5, "disagree": 0}, "on_each_pair's_order": {"agree": 7, "disagree": 2, "too_close_to_tell": 1}}, "HSE06-D3(BJ) against r²SCAN+rVV10": {"on_each_member's_sign": {"agree": 5, "disagree": 0}, "on_each_pair's_order": {"agree": 7, "disagree": 1, "too_close_to_tell": 2}, "mean_difference": -0.18, "mean_absolute_difference_as_percent_of_the_mean_size": 7.2, "mean_absolute_difference_in_changes_between_members_as_percent_of_their_mean_size": 42.2}, "rev-vdW-DF2 against r²SCAN+rVV10": {"on_each_member's_sign": {"agree": 5, "disagree": 0}, "on_each_pair's_order": {"agree": 7, "disagree": 2, "too_close_to_tell": 1}, "mean_difference": 0.074, "mean_absolute_difference_as_percent_of_the_mean_size": 3.6, "mean_absolute_difference_in_changes_between_members_as_percent_of_their_mean_size": 107.8}, "RPBE against r²SCAN+rVV10": {"on_each_member's_sign": {"agree": 5, "disagree": 0}, "on_each_pair's_order": {"agree": 9, "disagree": 0, "too_close_to_tell": 1}, "mean_difference": 0.79, "mean_absolute_difference_as_percent_of_the_mean_size": 31.5, "mean_absolute_difference_in_changes_between_members_as_percent_of_their_mean_size": 107.8}, "CCSD(T) on a cluster against r²SCAN+rVV10": {"on_each_member's_sign": {"agree": 2, "disagree": 0}, "on_each_pair's_order": {"agree": 0, "disagree": 0, "too_close_to_tell": 1}, "mean_difference": -0.02, "mean_absolute_difference_as_percent_of_the_mean_size": 0.8, "mean_absolute_difference_in_changes_between_members_as_percent_of_their_mean_size": null}, "ωB97M-V on a cluster against r²SCAN+rVV10": {"on_each_member's_sign": {"agree": 2, "disagree": 0}, "on_each_pair's_order": {"agree": 0, "disagree": 0, "too_close_to_tell": 1}, "mean_difference": -0.05, "mean_absolute_difference_as_percent_of_the_mean_size": 2.0, "mean_absolute_difference_in_changes_between_members_as_percent_of_their_mean_size": null}}}]}